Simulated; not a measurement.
{"formula": "MnPd6Al5", "space_group": "Cmmm", "property": "plasma frequency and Fermi velocity", "method": {"name": "r²SCAN", "program": "The DFT code and BoltzTraP2 26.3.1", "known_error": "In our tests on 28 metals, its plasma frequencies missed the measured ones by 13% in the median and were mostly too high, most of all in the magnets Fe and FeSn, at 1.7 and 2.6 times the measured."}, "notes": ["BoltzTraP2 interpolated the bands from 5494 irreducible k-points. The sums over the Fermi surface are at 300 K, without spin–orbit coupling. The plasma frequency is Drude's, unscreened. All electrons are taken to have one mean free path λ, which isn't calculated. Correlations that make electrons heavier are left out.", "These are the figures of the magnetic order that is given, and can change much with that order.", "The remaining notes are on the crystal's structure and ground state.", "r²SCAN can give a metal moments that are too large, or that the real one lacks, and can choose the wrong order."], "structure": {"cell": {"a": 4.332, "b": 12.993, "c": 6.114}, "sites": [["Mn", "2a", 0, 0, 0], ["Pd", "4l", 0, 0.5, 0.2587], ["Pd", "8n", 0, 0.1708, 0.2526], ["Al", "2d", 0, 0, 0.5], ["Al", "4i", 0, 0.3362, 0], ["Al", "4j", 0, 0.3344, 0.5]], "relaxed_in": "r²SCAN", "starting_structure": "a calculated one from the Alexandria database"}, "values": {"plasma_frequency_eV": 5.8, "rms_fermi_velocity_1e5_m_per_s": 7.61, "resistivity_times_mean_free_path_1e-16_ohm_m2": 11.6, "lowest_plasma_frequency_eV": 5.27, "highest_plasma_frequency_eV": 6.5, "resistivity_times_mean_free_path_along_best_axis_1e-16_ohm_m2": 9.44, "resistivity_times_mean_free_path_along_worst_axis_1e-16_ohm_m2": 13.8}, "ground_state": {"method": "r²SCAN", "program": "dft", "energy_above_hull_meV_per_atom": 25, "magnetic_order": "antiferromagnetic"}, "notes_on_the_results": {"notes": ["The plasma frequency is 6.50 eV along a, 5.57 along b and 5.27 along c, with a root mean square of 5.80. On their own k-mesh, these sums have 0.32 states per eV and atom at the Fermi level.", "The resistivity times λ is 9.44 × 10⁻¹⁶ Ω m² along a, 12.5 along b and 13.8 along c, with a harmonic mean of 11.6."]}, "run_times": {"this_property": ["r²SCAN single point with band energies, 44 runs (24 atoms, 288 k-points, spin-polarised): from 45 s (bands at 44 k-points) to 2.8 min (bands at 275 k-points) on 16 vCPUs, summing to 68 min.", "BoltzTraP2, band interpolation and Boltzmann transport, 5 runs (24 atoms, 24 bands): from 7 s (44 irreducible k-points) to 35 s (2,106 irreducible k-points) on 4 vCPUs (Intel Xeon), summing to 76 s.", "BoltzTraP2, band interpolation and Boltzmann transport (24 atoms, 24 bands, 5,494 irreducible k-points): 3.1 min on 32 vCPUs (AMD EPYC).", "Together these used 20 vCPU-hours."]}}